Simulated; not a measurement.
{"material": "amorphous Al₀.₇Ta₀.₃O₁.₈ on Si", "family": "amorphous insulators on silicon, germanium and other cubic channels", "design": {"channel": "Si", "host": "Al", "guest": "Ta", "share": 0.3, "nitrogen": 0}, "what": "one cell of amorphous Al₀.₇Ta₀.₃O₁.₈", "formula": "Al28Ta12O72", "method": "Quenched from the melt with the learned potential PET-MAD, which also gave the vibrations, and relaxed with its cell in r²SCAN (our DFT code). The gap with vibrations is from one snapshot, so its difference from the gap at rest is noisy. A gap is at Γ. It passes over one filled level for every 20 anions, and up to as many empty ones that are spread over fewer than ten atoms. The number of empty levels that are passed over is 4 in r²SCAN, 3 in HSE06, and in dielectric-dependent PBE0 3 at rest and 4 in the snapshot. So those four gaps may not all end on the same level. With 3 empty levels passed over in each, and the same filled ones, the gaps would be 4.38, 5.57, 7.01 and 6.67 eV. Our DFT code is version 0.2.0, and VASP is version 6.6.1, in our patched build r10. PET-MAD gives forces in two ways, as the gradient of its energy and by a quicker direct prediction, which needn't agree with it. This cell was quenched with the gradient, and the glasses in the method's own check against measurements with the direct forces. The optical permittivity is from r²SCAN in VASP.", "check_against_measurements": {"summary": "This method failed its check, against internal photoemission from one group on 12 channels and photoemission from seven groups on silicon. Between channels, a change in the insulator's conduction edge over the channel's valence edge was 0.68 eV off (root mean square), where 0.5 was allowed and predicting no change gives 0.70. A change of insulator was 0.69 eV off for electrons, against 0.64, and 0.87 for holes, against 0.92. Without silica, both were about twice as far off as predicting no change. Against internal photoemission, the conduction edges of insulators other than silica lay 0.5 eV too low on silicon, on average, and 0.5 eV too high on germanium. Barriers for holes were 0.7 eV too high on average, and Al₂O₃'s and HfO₂'s on silicon 0.9 to 2.3 eV too high. Nine of the alloy channels weren't compared, SiGe among them. The channel's gap, which the barrier for electrons subtracts, is unchecked, as are the density, the permittivity and the bonds.", "properties": {}}, "caveats": ["By our own rule, a cell is partly crystallised if its cations' strongest Bragg peak is over half a perfect crystal's. Glassy ones have 0.15 to 0.4 of it, and some lie between.", "The hybrid's gaps of these glasses can miss those of real films by about 2 eV either way. Silica's is 9.9 eV against a measured 8.9 (Afanas'ev and Stesmans, 2000)."], "quench_ps": 14.1, "partly_crystallised": false, "density_g_cm3": 4.67, "optical_permittivity_zz": 3.17, "gap_ev": {"r2scan": 4.639, "hse06": 5.574, "dielectric_dependent_pbe0": 7.006, "dielectric_dependent_pbe0_with_vibrations": 6.935}, "cations": {"Al": {"anions_around": 4.5, "median_bond_angstrom": 1.801}, "Ta": {"anions_around": 5.667, "median_bond_angstrom": 1.956}}, "largest_force_left_ev_angstrom": 0.03, "structure_from_learned_potential": {"lattice_angstrom": [[11.323, 0.0, 0.0], [0.0, 11.323, 0.0], [0.0, 0.0, 11.323]], "sites_fractional": [["O", 0.0869, 0.2031, 0.6463], ["O", 0.3151, 0.7483, 0.1685], ["O", 0.5115, 0.2525, 0.6549], ["Al", 0.5785, 0.115, 0.6269], ["O", 0.2187, 0.227, 0.8454], ["Ta", 0.9464, 0.2946, 0.1262], ["Al", 0.8711, 0.9144, 0.7635], ["O", 0.9556, 0.7279, 0.5276], ["Ta", 0.2241, 0.2178, 0.2559], ["O", 0.5152, 0.4525, 0.7307], ["O", 0.6167, 0.0681, 0.0789], ["O", 0.3898, 0.8277, 0.5853], ["O", 0.7654, 0.6808, 0.4437], ["O", 0.4254, 0.9132, 0.3447], ["O", 0.396, 0.514, 0.104], ["Ta", 0.6155, 0.5811, 0.4453], ["Al", 0.4647, 0.1126, 0.1063], ["Ta", 0.5965, 0.9809, 0.3657], ["O", 0.939, 0.9667, 0.634], ["Ta", 0.8994, 0.8019, 0.0899], ["O", 0.2248, 0.5746, 0.7407], ["Al", 0.4392, 0.9902, 0.866], ["Al", 0.336, 0.9047, 0.2148], ["Al", 0.3962, 0.7924, 0.4382], ["O", 0.0058, 0.0893, 0.8913], ["O", 0.9281, 0.821, 0.8829], ["O", 0.8984, 0.261, 0.7289], ["O", 0.4666, 0.6826, 0.7366], ["Al", 0.3925, 0.9741, 0.633], ["O", 0.4383, 0.9477, 0.1089], ["O", 0.2914, 0.3548, 0.5974], ["O", 0.052, 0.7506, 0.341], ["Al", 0.0441, 0.565, 0.0732], ["O", 0.696, 0.4999, 0.3203], ["O", 0.3982, 0.1111, 0.9612], ["O", 0.6665, 0.6049, 0.6092], ["Ta", 0.8599, 0.6665, 0.8399], ["O", 0.5375, 0.2606, 0.1317], ["Al", 0.7769, 0.1686, 0.7612], ["O", 0.7317, 0.111, 0.6223], ["O", 0.146, 0.5635, 0.2179], ["Al", 0.0975, 0.4609, 0.3649], ["O", 0.6886, 0.613, 0.8521], ["O", 0.5075, 0.6914, 0.4017], ["O", 0.1769, 0.7758, 0.6483], ["Ta", 0.8382, 0.414, 0.3471], ["Al", 0.2522, 0.4577, 0.1403], ["Al", 0.5845, 0.5888, 0.7383], ["Al", 0.3961, 0.6708, 0.0595], ["O", 0.0506, 0.7235, 0.1015], ["O", 0.7368, 0.9427, 0.4469], ["O", 0.5485, 0.8945, 0.9145], ["Ta", 0.8774, 0.0256, 0.4942], ["O", 0.4441, 0.3394, 0.9217], ["Al", 0.4459, 0.3827, 0.6028], ["Al", 0.222, 0.2038, 0.568], ["O", 0.9715, 0.9836, 0.3634], ["O", 0.8329, 0.1672, 0.0706], ["O", 0.913, 0.1805, 0.4775], ["O", 0.6257, 0.8747, 0.2391], ["O", 0.1668, 0.5638, 0.4973], ["O", 0.001, 0.3454, 0.289], ["O", 0.0191, 0.2981, 0.9789], ["O", 0.7957, 0.7857, 0.7133], ["Al", 0.9566, 0.2908, 0.5787], ["Al", 0.6858, 0.1917, 0.1581], ["O", 0.1728, 0.4991, 0.0054], ["O", 0.9309, 0.4607, 0.1103], ["O", 0.8274, 0.3797, 0.502], ["O", 0.2039, 0.1867, 0.4118], ["O", 0.5029, 0.0336, 0.7334], ["Ta", 0.0565, 0.2279, 0.8177], ["O", 0.3303, 0.9051, 0.7916], ["Al", 0.131, 0.5187, 0.8551], ["O", 0.3222, 0.7007, 0.9232], ["Ta", 0.1256, 0.7232, 0.5036], ["O", 0.9682, 0.9613, 0.1014], ["O", 0.6395, 0.1201, 0.2972], ["Ta", 0.3174, 0.7372, 0.7605], ["O", 0.2958, 0.0827, 0.6079], ["O", 0.0669, 0.386, 0.5141], ["O", 0.0782, 0.1553, 0.1884], ["O", 0.2754, 0.3015, 0.0922], ["Al", 0.3218, 0.2467, 0.9514], ["O", 0.2335, 0.3857, 0.2908], ["O", 0.0885, 0.4055, 0.7593], ["Al", 0.5017, 0.3964, 0.0612], ["O", 0.6313, 0.4682, 0.0413], ["Al", 0.9044, 0.7015, 0.3695], ["O", 0.7718, 0.91, 0.0325], ["O", 0.6712, 0.2454, 0.8376], ["O", 0.5123, 0.4586, 0.4878], ["O", 0.7887, 0.2993, 0.225], ["O", 0.8082, 0.6695, 0.0212], ["Al", 0.88, 0.0422, 0.9827], ["Al", 0.1664, 0.7361, 0.2328], ["Al", 0.8156, 0.6806, 0.5957], ["Al", 0.1671, 0.4543, 0.6253], ["O", 0.2536, 0.7565, 0.393], ["Al", 0.0502, 0.0004, 0.2303], ["O", 0.9466, 0.546, 0.3565], ["O", 0.887, 0.584, 0.7021], ["O", 0.553, 0.7112, 0.0596], ["O", 0.8502, 0.7696, 0.2373], ["O", 0.8036, 0.0328, 0.8396], ["Ta", 0.6046, 0.895, 0.0681], ["Al", 0.5453, 0.3156, 0.802], ["O", 0.3508, 0.1183, 0.2193], ["O", 0.5178, 0.0302, 0.5121], ["Al", 0.6622, 0.6092, 0.0104], ["O", 0.1802, 0.9157, 0.2235], ["O", 0.9989, 0.59, 0.9094]]}, "structure_after_r2scan": {"lattice_angstrom": [[11.289, -0.064, 0.122], [-0.064, 11.497, -0.083], [0.122, -0.083, 11.177]], "sites_fractional": [["O", 0.0874, 0.2044, 0.6422], ["O", 0.3152, 0.7484, 0.1657], ["O", 0.5139, 0.2548, 0.6506], ["Al", 0.5778, 0.1167, 0.6273], ["O", 0.2227, 0.2277, 0.8397], ["Ta", 0.9455, 0.2956, 0.1279], ["Al", 0.8725, 0.9094, 0.7634], ["O", 0.9554, 0.7236, 0.5304], ["Ta", 0.2239, 0.2233, 0.2558], ["O", 0.5174, 0.4508, 0.7347], ["O", 0.6168, 0.069, 0.0759], ["O", 0.389, 0.83, 0.5857], ["O", 0.7641, 0.6838, 0.444], ["O", 0.4231, 0.9125, 0.3438], ["O", 0.3957, 0.5146, 0.1031], ["Ta", 0.6132, 0.5849, 0.4448], ["Al", 0.465, 0.1148, 0.1059], ["Ta", 0.5952, 0.9826, 0.3633], ["O", 0.9374, 0.9639, 0.6313], ["Ta", 0.9025, 0.8035, 0.0898], ["O", 0.2241, 0.5733, 0.7383], ["Al", 0.4372, 0.9898, 0.8689], ["Al", 0.3359, 0.9012, 0.213], ["Al", 0.3963, 0.7925, 0.4366], ["O", 0.0097, 0.0897, 0.8907], ["O", 0.9317, 0.8186, 0.8819], ["O", 0.8988, 0.2564, 0.7316], ["O", 0.4645, 0.6788, 0.7277], ["Al", 0.3907, 0.9755, 0.6327], ["O", 0.4371, 0.9514, 0.1069], ["O", 0.2923, 0.3535, 0.5983], ["O", 0.0532, 0.751, 0.3433], ["Al", 0.0424, 0.5649, 0.0761], ["O", 0.6964, 0.5001, 0.3218], ["O", 0.3957, 0.1121, 0.9623], ["O", 0.6666, 0.6015, 0.6097], ["Ta", 0.8606, 0.6648, 0.8405], ["O", 0.5399, 0.2615, 0.1307], ["Al", 0.7782, 0.1623, 0.7637], ["O", 0.7317, 0.1064, 0.6229], ["O", 0.1447, 0.565, 0.2185], ["Al", 0.0971, 0.4633, 0.367], ["O", 0.6862, 0.6143, 0.8536], ["O", 0.5086, 0.6948, 0.3993], ["O", 0.1746, 0.7734, 0.6529], ["Ta", 0.8372, 0.4155, 0.3489], ["Al", 0.2502, 0.459, 0.1398], ["Al", 0.5823, 0.5881, 0.7403], ["Al", 0.3972, 0.6682, 0.0579], ["O", 0.0515, 0.7226, 0.102], ["O", 0.7349, 0.945, 0.4423], ["O", 0.5494, 0.896, 0.9088], ["Ta", 0.8753, 0.0267, 0.4944], ["O", 0.4465, 0.3373, 0.9229], ["Al", 0.4468, 0.3838, 0.6048], ["Al", 0.2271, 0.2029, 0.5701], ["O", 0.9713, 0.9838, 0.3616], ["O", 0.8345, 0.165, 0.072], ["O", 0.9131, 0.1795, 0.4771], ["O", 0.624, 0.8762, 0.2348], ["O", 0.1663, 0.5637, 0.4966], ["O", 0.0018, 0.3465, 0.2889], ["O", 0.0213, 0.297, 0.9798], ["O", 0.7964, 0.7814, 0.716], ["Al", 0.9567, 0.2897, 0.5787], ["Al", 0.6857, 0.192, 0.1569], ["O", 0.171, 0.4987, 0.0053], ["O", 0.9288, 0.4596, 0.1138], ["O", 0.8259, 0.377, 0.5038], ["O", 0.2067, 0.1923, 0.4136], ["O", 0.4976, 0.0387, 0.7345], ["Ta", 0.0593, 0.2267, 0.8163], ["O", 0.3295, 0.9026, 0.796], ["Al", 0.1304, 0.5178, 0.855], ["O", 0.3243, 0.6976, 0.922], ["Ta", 0.1258, 0.7207, 0.5051], ["O", 0.9721, 0.9609, 0.0994], ["O", 0.6386, 0.1211, 0.2971], ["Ta", 0.3171, 0.7375, 0.7593], ["O", 0.2919, 0.0791, 0.6071], ["O", 0.0648, 0.3884, 0.5152], ["O", 0.0798, 0.1546, 0.1904], ["O", 0.2728, 0.3047, 0.091], ["Al", 0.3222, 0.246, 0.9499], ["O", 0.2317, 0.3904, 0.2916], ["O", 0.0885, 0.4035, 0.7605], ["Al", 0.5031, 0.3959, 0.0626], ["O", 0.6313, 0.4717, 0.0437], ["Al", 0.9056, 0.7016, 0.3706], ["O", 0.7744, 0.9106, 0.0336], ["O", 0.6685, 0.2387, 0.8364], ["O", 0.5072, 0.4656, 0.4896], ["O", 0.7867, 0.3006, 0.2259], ["O", 0.8074, 0.672, 0.0237], ["Al", 0.8838, 0.0409, 0.9837], ["Al", 0.1662, 0.7351, 0.2317], ["Al", 0.814, 0.6765, 0.5965], ["Al", 0.1675, 0.4535, 0.6242], ["O", 0.2549, 0.7526, 0.3919], ["Al", 0.0542, 0.0018, 0.2284], ["O", 0.9459, 0.5466, 0.3595], ["O", 0.8836, 0.5804, 0.7016], ["O", 0.5519, 0.714, 0.0573], ["O", 0.8531, 0.7723, 0.2398], ["O", 0.8071, 0.0291, 0.8404], ["Ta", 0.6049, 0.8979, 0.0633], ["Al", 0.5485, 0.315, 0.8009], ["O", 0.3514, 0.1268, 0.2204], ["O", 0.5156, 0.0308, 0.5126], ["Al", 0.6614, 0.6111, 0.0134], ["O", 0.1811, 0.9149, 0.223], ["O", 0.9987, 0.5901, 0.9107]]}, "run_times": ["r²SCAN and HSE06 on the channel's crystal in our DFT code (8 atoms): 26 s on 16 vCPUs (Intel Xeon).", "melt and quench of the insulator on the channel with PET-MAD, 10 runs (227 atoms): 922 to 2,918 s each on 16 vCPUs (AMD EPYC).", "r²SCAN relaxation of the stack in our DFT code, 10 runs (227 atoms): 101 to 297 s each on 16 vCPUs (AMD EPYC, Intel Xeon).", "melt, quench and vibrations of the glass with PET-MAD, on its energy's gradient, 6 runs (112 atoms): 3,404 to 3,529 s each on 4 vCPUs (AMD EPYC).", "r²SCAN relaxation of the glass in our DFT code, 6 runs (112 atoms): 133 to 341 s each on 16 vCPUs (AMD EPYC, Intel Xeon).", "levels of the glass in our DFT code, once with HSE06 and twice with dielectric-dependent PBE0, 6 runs (112 atoms): 190 to 817 s each on 16 vCPUs (AMD EPYC, Intel Xeon)."]}